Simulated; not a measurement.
{"formula": "Ba2AlGe2", "space_group": "Ibam", "property": "orbital make-up of the electronic states", "method": {"name": "r²SCAN, with Löwdin's projections of the states", "program": "our DFT code", "known_error": "In our tests on 61 crystals, our DFT code and VASP agreed within 0.05 eV on a centre and 1 point on a share nine times in ten, but another choice of orbitals often changes a share by 10 to 60% of itself, and typically moves a centre by 0.1 eV, or by 0.3 for an early metal's d and 0.7 for a metal's p."}, "notes": ["Our DFT code projects the states on free atoms' orbitals, made orthogonal by Löwdin's method, and our own script averages over energy, so counts and shares are approximate.", "A shell's centre is the mean energy of the middle 80% of its filled states, over all its element's atoms, and its marks are the means around their 10% and 90% points. Its count includes its share of the bonds, so a formally empty shell has one too.", "Energies are from the Fermi level, and states are counted down to −17 eV. A shell may have gaps between its marks, so its centre is a mean and needn't be a level. Weight in a distant band can pull a mark far out, and the centre too.", "Densities of states are of both spins, and are converged to about 5%, except beside narrow peaks and in dips. Those at the Fermi level are averaged over about 0.1 eV, so beside a steep edge they take in its tail.", "The rest of the states lies in shells that aren't named, such as most elements' outer s, or in no orbital, as between the atoms. Most metals' empty p shells aren't projected on, so their neighbours' counts and shares take in part of that weight.", "The empty d shell of Ba is projected on for the shares, and not for the counts.", "The d shell of Ba is wide enough to take in part of the neighbours' states, so its weight at the Fermi level can be too high.", "These states are calculated without spin–orbit coupling, which would split Ba 5p."], "values": {"filled_shells": {"Ba 5p": {"electrons_per_atom": 6.0, "centre_eV": -13.75, "lower_mark_eV": -14.0, "upper_mark_eV": -13.4}, "Al 3p": {"electrons_per_atom": 2.1, "centre_eV": -3.99, "lower_mark_eV": -9.6, "upper_mark_eV": -1.2}, "Ge 4s": {"electrons_per_atom": 1.6, "centre_eV": -7.65, "lower_mark_eV": -9.1, "upper_mark_eV": -3.6}, "Ge 4p": {"electrons_per_atom": 3.7, "centre_eV": -1.52, "lower_mark_eV": -4.3, "upper_mark_eV": -0.3}}, "states_at_the_fermi_level_per_eV_per_atom": 0.52, "mean_states_per_eV_per_atom_in_ranges_from_the_fermi_level": {"−1.5 to 0 eV": 0.76, "−0.3 to 0 eV": 0.7, "0 to 0.3 eV": 0.48, "0 to 1.5 eV": 0.36}, "shares_at_the_fermi_level_percent": {"Ge 4p": 70, "Ba 5d": 22, "Al 3p": 1, "Ge 4s": 1, "the rest": 5}, "states_at_the_fermi_level_per_eV_per_atom_of_its_element": {"Ba 5d": 0.29, "Al 3p": 0.037, "Ge 4s": 0.013, "Ge 4p": 0.91}}, "structure": {"cell": {"a": 7.139, "b": 13.903, "c": 6.483}, "sites": [["Ba", "8j", 0.1893, 0.3588, 0], ["Al", "4a", 0, 0, 0.25], ["Ge", "8j", 0.1973, 0.1045, 0]], "relaxed_in": "r²SCAN", "starting_structure": "a calculated one from the Alexandria database"}, "ground_state": {"method": "r²SCAN", "program": "our DFT code", "energy_above_hull_meV_per_atom": 37, "magnetic_order": "none"}, "notes_on_the_results": {"notes": ["Within 1.5 eV of the Fermi level the density of states, per eV and atom and averaged over about 0.1 eV, is highest (1.17) at −1.10 eV. It stays above half of that from −1.58 to −0.73 eV, which reaches beyond those 1.5 eV. Within 1.5 eV of the Fermi level it is lowest (0.010) at +0.70 eV."]}, "run_times": {"this_property": ["Our DFT code, r²SCAN single point with density of states, 2 runs (10 atoms, 6×6×6 k-mesh, 11×11×11 k-mesh for the density of states): 34 to 47 s each on 16 vCPUs (AMD EPYC).", "Of these, the runs added for the analysis of the shells (methods run: r²SCAN) used 9.1 vCPU-minutes.", "Of these, the runs added for the analysis of the Fermi level (methods run: r²SCAN) used 13 vCPU-minutes.", "A calculation may also rest on runs that weren't added for it."]}}